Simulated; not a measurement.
{"formula": "C15H17NO4", "space_group": "P-1", "property": "electric field gradients and quadrupole couplings", "method": {"name": "r²SCAN+rVV10", "program": "dft", "known_error": "In our tests on 74 crystals, 83 quadrupole couplings of various elements lay typically 10% from the measured ones, and within 25% four times in five, though small ones can be far off."}, "notes": ["The gradients are for atoms at rest. Vzz is the tensor's principal value of largest size. A coupling is the size of eQVzz/h, for the isotope's tabulated quadrupole moment Q (Stone, IAEA, INDC(NDS)-0833, 2021). A site's number counts its element's sites in the structure's order.", "Our tests had no ²H, and no ¹⁴N in a molecule. Where water or a CH₃, NH₃ or NH₄ group turns, a measured coupling is an average, and can be far smaller.", "The remaining notes are on the crystal's structure and ground state.", "In a crystal of molecules, the gap in r²SCAN+rVV10 was typically 35 to 45% narrower than by G₀W₀ in our tests."], "structure": {"cell": {"a": 8.094, "b": 8.578, "c": 10.367, "alpha": 85.43, "beta": 77.3, "gamma": 63.96}, "sites": [["C", "2i", 0.0235, 0.0125, 0.2156], ["C", "2i", 0.0307, 0.894, 0.666], ["C", "2i", 0.0494, 0.4542, 0.7644], ["C", "2i", 0.1072, 0.0239, 0.8271], ["C", "2i", 0.1066, 0.1452, 0.3852], ["C", "2i", 0.1502, 0.522, 0.2285], ["C", "2i", 0.2143, 0.8358, 0.593], ["C", "2i", 0.2619, 0.459, 0.0911], ["C", "2i", 0.2758, 0.5729, 0.9902], ["C", "2i", 0.288, 0.9727, 0.7522], ["C", "2i", 0.3434, 0.8771, 0.6346], ["C", "2i", 0.3504, 0.2819, 0.0608], ["C", "2i", 0.3734, 0.5129, 0.863], ["C", "2i", 0.45, 0.2193, 0.934], ["C", "2i", 0.4591, 0.3355, 0.8338], ["H", "2i", 0.0481, 0.5717, 0.7989], ["H", "2i", 0.0691, 0.0937, 0.9198], ["H", "2i", 0.1198, 0.3489, 0.8276], ["H", "2i", 0.1247, 0.5298, 0.5749], ["H", "2i", 0.1439, 0.329, 0.5761], ["H", "2i", 0.1654, 0.9699, 0.1581], ["H", "2i", 0.1487, 0.6443, 0.2531], ["H", "2i", 0.2135, 0.4266, 0.3009], ["H", "2i", 0.2139, 0.7111, 0.0113], ["H", "2i", 0.2559, 0.7618, 0.5022], ["H", "2i", 0.3073, 0.3657, 0.6269], ["H", "2i", 0.3412, 0.192, 0.1388], ["H", "2i", 0.3881, 1.0038, 0.7852], ["H", "2i", 0.3845, 0.6023, 0.7853], ["H", "2i", 0.3892, 0.845, 0.3033], ["H", "2i", 0.4082, 0.1304, 0.4021], ["H", "2i", 0.4804, 0.9188, 0.088], ["O", "2i", 0.0421, 0.2646, 0.4714], ["O", "2i", 0.2811, 0.0588, 0.339], ["O", "2i", 0.4568, 0.7164, 0.2941], ["O", "2i", 0.481, 0.1785, 0.4389], ["N", "2i", 0.1663, 0.4154, 0.6275]], "relaxed_in": "r²SCAN+rVV10", "starting_structure": "a measured one from the Crystallography Open Database"}, "values": {"sites": {"C1": {"Vzz_1e21_V_per_m2": 2.43, "asymmetry": 0.13}, "C2": {"Vzz_1e21_V_per_m2": 2.5, "asymmetry": 0.46}, "C3": {"Vzz_1e21_V_per_m2": 3.79, "asymmetry": 0.18}, "C4": {"Vzz_1e21_V_per_m2": 2.96, "asymmetry": 0.15}, "C5": {"Vzz_1e21_V_per_m2": 3.82, "asymmetry": 0.37}, "C6": {"Vzz_1e21_V_per_m2": -0.93, "asymmetry": 0.71}, "C7": {"Vzz_1e21_V_per_m2": 2.4, "asymmetry": 0.14}, "C8": {"Vzz_1e21_V_per_m2": 2.18, "asymmetry": 0.52}, "C9": {"Vzz_1e21_V_per_m2": 2.83, "asymmetry": 0.16}, "C10": {"Vzz_1e21_V_per_m2": 2.19, "asymmetry": 0.24}, "C11": {"Vzz_1e21_V_per_m2": -3.51, "asymmetry": 0.18}, "C12": {"Vzz_1e21_V_per_m2": 2.84, "asymmetry": 0.11}, "C13": {"Vzz_1e21_V_per_m2": 2.09, "asymmetry": 0.27}, "C14": {"Vzz_1e21_V_per_m2": 1.76, "asymmetry": 0.42}, "C15": {"Vzz_1e21_V_per_m2": -3.52, "asymmetry": 0.09}, "H1": {"Vzz_1e21_V_per_m2": 2.68, "asymmetry": 0.08, "isotope": "2H", "quadrupole_coupling_size_MHz": 0.185, "highest_NQR_line_MHz": 0.142}, "H2": {"Vzz_1e21_V_per_m2": 2.86, "asymmetry": 0.06, "isotope": "2H", "quadrupole_coupling_size_MHz": 0.197, "highest_NQR_line_MHz": 0.151}, "H3": {"Vzz_1e21_V_per_m2": 2.71, "asymmetry": 0.08, "isotope": "2H", "quadrupole_coupling_size_MHz": 0.187, "highest_NQR_line_MHz": 0.144}, "H4": {"Vzz_1e21_V_per_m2": 2.53, "asymmetry": 0.03, "isotope": "2H", "quadrupole_coupling_size_MHz": 0.174, "highest_NQR_line_MHz": 0.132}, "H5": {"Vzz_1e21_V_per_m2": 2.38, "asymmetry": 0.05, "isotope": "2H", "quadrupole_coupling_size_MHz": 0.164, "highest_NQR_line_MHz": 0.125}, "H6": {"Vzz_1e21_V_per_m2": 2.91, "asymmetry": 0.06, "isotope": "2H", "quadrupole_coupling_size_MHz": 0.201, "highest_NQR_line_MHz": 0.154}, "H7": {"Vzz_1e21_V_per_m2": 2.69, "asymmetry": 0.02, "isotope": "2H", "quadrupole_coupling_size_MHz": 0.186, "highest_NQR_line_MHz": 0.14}, "H8": {"Vzz_1e21_V_per_m2": 2.69, "asymmetry": 0.02, "isotope": "2H", "quadrupole_coupling_size_MHz": 0.186, "highest_NQR_line_MHz": 0.141}, "H9": {"Vzz_1e21_V_per_m2": 2.92, "asymmetry": 0.06, "isotope": "2H", "quadrupole_coupling_size_MHz": 0.201, "highest_NQR_line_MHz": 0.154}, "H10": {"Vzz_1e21_V_per_m2": 2.83, "asymmetry": 0.04, "isotope": "2H", "quadrupole_coupling_size_MHz": 0.196, "highest_NQR_line_MHz": 0.149}, "H11": {"Vzz_1e21_V_per_m2": 2.95, "asymmetry": 0.03, "isotope": "2H", "quadrupole_coupling_size_MHz": 0.204, "highest_NQR_line_MHz": 0.154}, "H12": {"Vzz_1e21_V_per_m2": 2.78, "asymmetry": 0.08, "isotope": "2H", "quadrupole_coupling_size_MHz": 0.192, "highest_NQR_line_MHz": 0.148}, "H13": {"Vzz_1e21_V_per_m2": 2.92, "asymmetry": 0.07, "isotope": "2H", "quadrupole_coupling_size_MHz": 0.202, "highest_NQR_line_MHz": 0.155}, "H14": {"Vzz_1e21_V_per_m2": 2.88, "asymmetry": 0.07, "isotope": "2H", "quadrupole_coupling_size_MHz": 0.199, "highest_NQR_line_MHz": 0.152}, "H15": {"Vzz_1e21_V_per_m2": 2.83, "asymmetry": 0.16, "isotope": "2H", "quadrupole_coupling_size_MHz": 0.196, "highest_NQR_line_MHz": 0.154}, "H16": {"Vzz_1e21_V_per_m2": 2.6, "asymmetry": 0.2, "isotope": "2H", "quadrupole_coupling_size_MHz": 0.179, "highest_NQR_line_MHz": 0.143}, "H17": {"Vzz_1e21_V_per_m2": 2.92, "asymmetry": 0.08, "isotope": "2H", "quadrupole_coupling_size_MHz": 0.202, "highest_NQR_line_MHz": 0.155}, "O1": {"Vzz_1e21_V_per_m2": -12.8, "asymmetry": 0.56, "isotope": "17O", "quadrupole_coupling_size_MHz": 7.91, "highest_NQR_line_MHz": 2.25}, "O2": {"Vzz_1e21_V_per_m2": -11.4, "asymmetry": 0.79, "isotope": "17O", "quadrupole_coupling_size_MHz": 7.04, "highest_NQR_line_MHz": 1.93}, "O3": {"Vzz_1e21_V_per_m2": 14.6, "asymmetry": 0.65, "isotope": "17O", "quadrupole_coupling_size_MHz": 9.05, "highest_NQR_line_MHz": 2.54}, "O4": {"Vzz_1e21_V_per_m2": 14.6, "asymmetry": 0.6, "isotope": "17O", "quadrupole_coupling_size_MHz": 9.04, "highest_NQR_line_MHz": 2.56}, "N": {"Vzz_1e21_V_per_m2": 2.15, "asymmetry": 0.46, "Vzz_axis": "towards a neighbouring C", "isotope": "14N", "quadrupole_coupling_size_MHz": 1.06, "highest_NQR_line_MHz": 0.921}}}, "ground_state": {"method": "r²SCAN+rVV10", "program": "dft", "energy_above_hull_meV_per_atom": 139, "magnetic_order": "none"}, "notes_on_the_results": {"notes": ["By Löwdin's projections, N's p orbital along the axis of Vzz holds 1.27 electrons, and the two across it 1.41 each on average. These counts move charge from anions to cations, so they compare only between sites with like neighbours, and to about 0.03 electron. In our tests an imbalance of under 0.2 electron followed the gradient poorly."]}, "run_times": {"this_property": ["r²SCAN+rVV10 single point with electric field gradients (74 atoms, 75 k-points): 32 s on 16 vCPUs (AMD EPYC).", "r²SCAN+rVV10 single point (74 atoms, 75 k-points): 46 s on 16 vCPUs (AMD EPYC).", "Together these used 21 vCPU-minutes."]}}